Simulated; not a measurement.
{"formula": "Rb2SnBi", "space_group": "Pbcm", "property": "plasma frequency and Fermi velocity", "method": {"name": "r²SCAN+rVV10", "program": "The DFT code and BoltzTraP2 26.3.1", "known_error": "In our tests on 28 metals, its plasma frequencies missed the measured ones by 13% in the median and were mostly too high, most of all in the magnets Fe and FeSn, at 1.7 and 2.6 times the measured."}, "notes": ["BoltzTraP2 interpolated the bands from 15600 irreducible k-points. The sums over the Fermi surface are at 300 K, without spin–orbit coupling. The plasma frequency is Drude's, unscreened. All electrons are taken to have one mean free path λ, which isn't calculated. Correlations that make electrons heavier are left out."], "caution": "Some of these results are doubtful; see the notes after them.", "values": {"plasma_frequency_eV": 2.07, "rms_fermi_velocity_1e5_m_per_s": 6.07, "resistivity_times_mean_free_path_1e-16_ohm_m2": 90.1, "lowest_plasma_frequency_eV": 0.48, "highest_plasma_frequency_eV": 3.5, "resistivity_times_mean_free_path_along_best_axis_1e-16_ohm_m2": 35.2, "resistivity_times_mean_free_path_along_worst_axis_1e-16_ohm_m2": 522}, "structure": {"cell": {"a": 7.053, "b": 13.772, "c": 6.552}, "sites": [["Rb", "4d", 0.1134, 0.1634, 0.25], ["Rb", "4d", 0.336, 0.4883, 0.25], ["Sn", "4c", 0.5948, 0.25, 0], ["Bi", "4d", 0.166, 0.8893, 0.25]], "relaxed_in": "r²SCAN+rVV10", "starting_structure": "a calculated one, made by putting other elements into a structure from the Materials Project or the Crystallography Open Database and relaxing it with the learned potential PET-OMat"}, "ground_state": {"method": "r²SCAN+rVV10", "program": "dft", "energy_above_hull_meV_per_atom": 0, "magnetic_order": "none"}, "notes_on_the_results": {"notes": ["The plasma frequency is 3.50 eV along c, 0.59 along b and 0.48 along a, with a root mean square of 2.07. On their own k-mesh, these sums have 0.18 states per eV and atom at the Fermi level.", "The resistivity times λ is 35.2 × 10⁻¹⁶ Ω m² along c, 334 along b and 522 along a, with a harmonic mean of 90.1.", "Its free electrons move almost only along one direction. Such a metal often opens a gap by a Peierls distortion, which needs a larger cell or less symmetry than the relaxation allows.", "The remaining notes are on the crystal's structure and ground state.", "The ground state's bands, in r²SCAN+rVV10, touch or overlap only slightly, and that functional can close a real gap."]}, "run_times": {"this_property": ["r²SCAN+rVV10 single point with band energies, 28 runs (16 atoms, 64 k-points): from 13 s (bands at 36 k-points) to 7.3 min (bands at 1,734 k-points) on 16 vCPUs, summing to 60 min.", "BoltzTraP2, band interpolation and Boltzmann transport, 6 runs (16 atoms, 6 bands): from 2 s (36 irreducible k-points) to 38 s (2,744 irreducible k-points) on 4 vCPUs (AMD EPYC), summing to 51 s.", "BoltzTraP2, band interpolation and Boltzmann transport, 2 runs (16 atoms, 6 bands): 2.9 min (7,590 irreducible k-points) and 16 min (15,600 irreducible k-points) on 32 vCPUs (Intel Xeon).", "Together these used 26 vCPU-hours."]}}